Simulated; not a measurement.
{"formula": "H3PO4", "space_group": "P2_1/c", "property": "relaxed structure and ground state", "method": {"name": "r²SCAN0", "program": "dft", "in_general": "The crystal is relaxed with density functional theory in a plane-wave PAW code, using r²SCAN0, a hybrid of r²SCAN with a quarter of exact exchange, with spin. DFT starts from a learned potential's guess (PET-MAD or PET-OMat) where that lies near the starting structure, and from the starting structure too where the guess goes far. A few collinear magnetic orders are tried wherever a moment survives, and the relaxation keeps the starting symmetry unless such an order lowers it. All this is at 0 K, for perfectly ordered crystals, without zero-point energy, spin–orbit coupling, a Hubbard U or long-range dispersion forces. Here r²SCAN relaxes each crystal first and searches its magnetic orders. r²SCAN0 then relaxes it again on a coarser k-mesh, and its energy is corrected to the usual mesh by the change that r²SCAN shows between the two. In HSE06, where we tested it, that leaves an error of about 2 meV per atom in an insulator, and up to 20 in a metal. Where both functionals give a crystal no moments and a gap of over 0.15 eV, and r²SCAN shows that the coarser mesh displaces its structure, that is corrected in the same way."}, "values": {"volume_Å3_per_atom": 9.97, "density_g_per_cm3": 2.04, "formation_energy_eV_per_atom": -1.655, "band_gap_eV": 9.1, "least_direct_gap_eV": 9.1, "magnetic_order": "none"}, "structure": {"cell": {"a": 5.75, "b": 4.775, "c": 11.683, "beta": 95.89}, "sites": [["H", "4e", 0.0211, 0.1301, 0.3229], ["H", "4e", 0.2255, 0.0675, 0.9503], ["H", "4e", 0.3682, 0.0128, 0.6702], ["P", "4e", 0.2916, 0.6895, 0.8592], ["O", "4e", 0.174, 0.0994, 0.3708], ["O", "4e", 0.219, 0.6774, 0.2457], ["O", "4e", 0.2265, 0.6337, 0.4621], ["O", "4e", 0.4433, 0.1424, 0.6184]], "relaxed_in": "r²SCAN0", "starting_structure": "a calculated one from the Materials Project", "before_relaxation": {"space_group": "P2_1/c", "cell": {"a": 5.748, "b": 4.732, "c": 11.495, "beta": 95.8}, "sites": [["H", "4e", 0.0158, 0.1349, 0.3232], ["H", "4e", 0.2243, 0.0757, 0.9522], ["H", "4e", 0.3652, 0.0075, 0.6711], ["P", "4e", 0.2914, 0.6886, 0.8609], ["O", "4e", 0.1715, 0.1027, 0.3732], ["O", "4e", 0.2171, 0.6781, 0.2443], ["O", "4e", 0.2274, 0.6299, 0.4655], ["O", "4e", 0.4427, 0.1413, 0.618]]}}, "notes_on_the_results": {"notes": ["Relaxed H₃PO₄: space group P2_1/c, 32 atoms in the primitive cell, 9.97 Å³ per atom, 2.04 g/cm³", "Neighbours: H1 and H3 have 1 O at 1.00 Å, and face 1 O at 1.54 to 1.58 Å (O–H···O 173 to 178°). H2 has 1 O at 0.97 Å, and faces 1 O at 1.85 Å (O–H···O 157°). P has 4 O (1 at 1.49, 1 at 1.54 and 2 at 1.55 Å). O1, O3 and O4 have 1 H at 0.97 to 1.00 Å and 1 P at 1.54 to 1.55 Å. O2 has 1 P at 1.49 Å.", "The strongest bonds, judged by their lengths, form separate H₃PO₄ groups, and the shortest contact between those is H–O at 1.54 Å. Between atoms other than H it is O–O at 2.54 Å.", "Formation energy: −1.655 eV per atom, from H₂ molecules, black P (space group Cmce; measured enthalpies usually start from red P or else from white P, which lies higher) and O₂ molecules.", "Magnetism: no moments.", "r²SCAN had relaxed the crystal to 10.00 Å³ per atom.", "Band gap (r²SCAN0): 9.10 eV, direct, at Γ. On this structure r²SCAN's gap is 6.79 eV, and direct."]}, "run_times": {"this_calculation": ["The learned potential PET-MAD, first guess at the structure, which DFT may not use (32 atoms): 15 s on 4 vCPUs (Intel Xeon).", "r²SCAN single point, 2 runs (32 atoms): 7 s (32 k-points, spin-polarised) and 7 s (120 k-points) on 16 vCPUs.", "r²SCAN single point (32 atoms, 12 k-points): 15 s on 4 vCPUs (Intel Xeon).", "r²SCAN relaxation, 2 runs (32 atoms): 9 s (120 k-points, 2 steps) and 10 s (32 k-points, 10 steps) on 16 vCPUs.", "r²SCAN0 relaxation (32 atoms, 12 k-points, 9 steps): 37 s on 16 vCPUs (AMD EPYC).", "r²SCAN single point with band energies (32 atoms, 32 k-points, bands at 88 k-points): 10 s on 16 vCPUs (AMD EPYC).", "r²SCAN single point with band energies (32 atoms, 32 k-points, bands at 5 k-points): 28 s on 4 vCPUs (Intel Xeon).", "r²SCAN0 single point with band energies (32 atoms, 18 k-points, bands at 1 k-point): 16 s on 16 vCPUs (AMD EPYC).", "Together these used 29 vCPU-minutes."]}}